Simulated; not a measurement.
{"formula": "C10H10N2S6Zn", "space_group": "C2/c", "property": "point defect", "of": {"defect": "Si on N's site"}, "method": {"name": "r²SCAN+rVV10 supercell at one k-point, searched from several starting structures in PBEsol, corrected for its size, and set against HSE06's band edges", "program": "VASP 6.6.1, with our DFT code for the band edges and the permittivity, and pydefect 0.10.1 for the correction", "known_error": "Twenty-four acceptors' levels were 0.26 eV from measured ones on average, and mostly too deep; formation energies were 0.5 eV off for Schottky and Frenkel pairs, nearly all in halides, and a like calculation of neutral oxygen vacancies was 0.8 eV off."}, "notes": ["Charges from +1 to −1 were calculated, in a supercell of 116 atoms whose images lie 8.9 Å apart. There, at one mean-value k-point, away from Γ, VASP relaxed eleven defect structures with PBEsol, and then, with r²SCAN+rVV10, the best at each charge that the defect held. A relaxation stops, often at its first step in the second functional, once it is predicted to gain under 4 meV more in the first or 8 meV in the second, and that gain is counted. One that runs out of steps may have up to 50 meV left. The size correction (after Kumagai and Oba) uses a static permittivity of 3.4 to 4.1 by axis.", "Only the nearest neighbours are listed, so longer bonds may be left out.", "The remaining notes are on the crystal's structure and ground state.", "In a crystal of molecules, the gap in r²SCAN+rVV10 was typically 35 to 45% narrower than by G₀W₀ in our tests."], "caution": "Some of these results are doubtful; see the notes after them.", "structure": {"cell": {"a": 13.258, "b": 8.854, "c": 14.413, "beta": 112.42}, "sites": [["N", "8f", 0.0204, 0.0766, 0.3672], ["H", "8f", 0.0563, 0.3547, 0.5836], ["H", "8f", 0.1248, 0.3258, 0.0598], ["H", "8f", 0.1416, 0.1428, 0.1941], ["H", "8f", 0.1827, 0.0216, 0.4393], ["H", "8f", 0.2128, 0.1973, 0.5829], ["Zn", "4e", 0, 0.9321, 0.25], ["C", "8f", 0.0464, 0.2776, 0.5223], ["C", "8f", 0.0541, 0.2614, 0.0563], ["C", "8f", 0.064, 0.1592, 0.132], ["C", "8f", 0.1175, 0.0922, 0.4432], ["C", "8f", 0.1335, 0.1907, 0.5221], ["S", "8f", 0.0841, 0.4581, 0.2666], ["S", "8f", 0.1554, 0.3719, 0.8667], ["S", "8f", 0.1632, 0.1862, 0.784]], "relaxed_in": "r²SCAN+rVV10", "starting_structure": "a measured one from the Crystallography Open Database"}, "values": {"stable_charges": null, "transition_levels": null, "formation_energy_with_fermi_level_at_valence_band_top_eV": null, "formation_energy_with_fermi_level_in_mid_gap_eV": null}, "ground_state": {"method": "r²SCAN+rVV10", "program": "our DFT code", "energy_above_hull_meV_per_atom": 187, "magnetic_order": "none"}, "notes_on_the_results": {"notes": ["The band edges are HSE06's, by our DFT code, 3.3 eV apart. Aligned by the mean electrostatic potential, HSE06's valence-band top lies 0.44 eV below r²SCAN+rVV10's, and its conduction-band bottom 0.39 eV above r²SCAN+rVV10's, whose gap is 2.47 eV with the supercell's settings. Unless it is said below, a deep level stays put while those edges move, so its depth changes by that edge's shift.", "The defect's levels aren't settled, since at a charge of +1 a run didn't finish or didn't settle.", "The study goes on without counting those runs of the defect, so none of the numbers below is settled. The perfect crystal itself may gain by the distortion that one of the defect's states sets off. As the Fermi level rises through the gap, the defect's charge goes from +1 to 0, then −1. (+1/0) lies 0.29 eV above the valence-band top and 3.01 eV below the conduction-band bottom. (0/−1) lies 1.54 eV above the valence-band top and 1.76 eV below the conduction-band bottom.", "At a charge of −1, it has 2 C at 1.76 Å and 1 S at 2.03 Å, where N had 2 C at 1.34 Å, and lies 1.3 Å off the site, and 2 H atoms have moved 2.3 to 2.7 Å off their sites. At a charge of 0, with one unpaired electron and 51% of the atoms' spin on three C, it has 2 C at 1.79 Å and 1 S at 2.00 Å, where N had 2 C at 1.34 Å, and lies 1.2 Å off the site, and 2 H atoms have moved 2.2 to 2.6 Å off their sites. At a charge of +1, it has 2 C at 1.77 Å and 1 S at 2.12 Å, where N had 2 C at 1.34 Å, and lies 1.1 Å off the site, and one H atom has moved 1.7 Å away from the defect's site.", "Formation energy, not settled: 3.22 eV with the Fermi level in mid-gap (3.05 eV at the valence-band top and 1.58 eV at the conduction-band bottom), with chemical potentials, counted from the elements at 0 K, of −2.27 eV for Si and −0.96 eV for N, in equilibrium with elemental C, elemental S, solid CH₄ from the Materials Project, solid ZnS from the Materials Project, solid (NH₄)₂S₅ from the Materials Project and solid Zn₂SiS₄ (structure by analogy). By these energies the crystal can't form from H₂ and N₂ at 1000 K and 1 bar (−0.71 eV for H and −1.03 eV for N), so, of the growths that its competing phases allow, the one that needs the least of those gases is taken, whether or not it is the best. These energies put the crystal 187 meV per atom above its competing phases of other formulas, so it is taken as level with them, which narrows the chemical potentials' range or fixes them.", "At a charge of 0 the defect can capture an electron from the conduction-band bottom, which frees 1.76 eV. Its luminescence isn't settled, since its levels aren't, so these numbers are only for information. The atoms then move, by 4.1 amu^½ Å in mass-weighted distance, and give 0.20 eV to phonons, so the emission peaks at 1.56 eV. Of that relaxation, 0.07 eV is the correction for the cell's size, mostly for the ions' polarisation beyond it. The motion and its forces are only those within the cell. By the forces that set off that motion, the phonons' mean energy is 85 meV, and so the Huang–Rhys factor is 2.4. That makes the band 0.31 eV wide at half its height in the cold, and 0.32 eV at 300 K. The two states' parabolas cross 3.0 eV up, which is the classical barrier to capture without light. Any error in HSE06's gap passes into these energies.", "At a charge of +1 at least one starting structure didn't settle, or rearranged the whole cell, and is left out.", "The remaining notes are on the crystal's structure and ground state.", "Its volume ends 5% smaller than in the measured structure from which it began. The calculation leaves out thermal and zero-point expansion."]}, "run_times": {"this_property": ["Our DFT code, r²SCAN single point, 2 runs (58 atoms): 8 s (15 k-points) and 11 s (63 k-points) on 16 vCPUs (AMD EPYC).", "Our DFT code, r²SCAN single point with band energies, 3 runs (58 atoms): from 9 s (30 k-points, bands at 4 k-points) to 18 s (15 k-points, bands at 53 k-points) on 16 vCPUs (AMD EPYC), summing to 41 s.", "Our DFT code, HSE06 single point with band energies (58 atoms, 15 k-points, bands at 2 k-points): 6.5 min on 32 vCPUs (Intel Xeon).", "Our DFT code, r²SCAN DFPT Γ-point phonons, permittivity and Born charges with their ground state (58 atoms, 24 k-points, further k-points of its own for the field's response): 3.2 min on 16 vCPUs (AMD EPYC).", "pydefect, finite-size charge corrections, 17 runs: 2 to 4 s each on 4 vCPUs, summing to 46 s.", "Its runs, timed or not, include those on the perfect crystal, and any on an element, but not those behind its hull of competing phases."]}}